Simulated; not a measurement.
{"formula": "LaScTeO6", "space_group": "P-31c", "property": "band gap under pressure", "method": {"name": "r²SCAN, from cells of slightly less and more volume with the shape and atoms relaxed, at 0 K", "program": "dft", "known_error": "In our tests of r²SCAN on nine mostly stiff crystals without moments, the gap's dE/d ln V was on average 1.0 eV from the measured one and its dE/dP 7 meV per GPa, though a soft crystal's error per GPa can be many times that."}, "notes": ["The slopes leave out spin–orbit coupling, which can change them.", "The remaining notes are on the crystal's structure and ground state.", "The gap in r²SCAN is typically 20 to 30% too narrow, by our tests."], "caution": "Some of these results are doubtful; see the notes after them.", "values": {"gap_slope_with_pressure_meV_per_GPa": 38.4, "gap_slope_with_log_volume_eV": -4.97, "least_direct_gap_slope_with_log_volume_eV": null, "hydrostatic_bulk_modulus_GPa": 130}, "structure": {"cell": {"a": 5.348, "c": 10.247}, "sites": [["La", "2b", 0, 0, 0], ["Sc", "2c", "1/3", "2/3", 0.25], ["Te", "2d", "2/3", "1/3", 0.25], ["O", "12i", 0.0249, 0.3809, 0.6437]], "relaxed_in": "r²SCAN", "starting_structure": "a calculated one from the Alexandria database"}, "ground_state": {"method": "r²SCAN", "program": "dft", "energy_above_hull_meV_per_atom": 7, "band_gap_eV": 4.15, "band_gap_with_spin_orbit_eV": 4.16, "magnetic_order": "none"}, "notes_on_the_results": {"notes": ["With 2% less and more volume (steps of 0.02 in ln V), and the shape and atoms relaxed, the pressure changes by +2.69 and −2.49 GPa, which is a bulk modulus of 130 GPa. Each 1% of volume changes a by 0.22% and c by 0.57%.", "The r²SCAN gap changes by +99 meV when squeezed and by −100 meV when stretched, so dE/d ln V is −4.97 eV and dE/dP is 38.4 meV per GPa.", "The least direct gap changes by +78 meV when squeezed and by −94 meV when stretched. Those make no single slope. The squeezed side alone gives a dE/d ln V of −3.88 eV and the stretched side −4.72, and neither counts as a result."]}, "run_times": {"this_property": ["r²SCAN relaxation in a fixed cell, 5 runs (18 atoms, 196 k-points): from 9 s (2 steps) to 14 s (4 steps) on 16 vCPUs (AMD EPYC), summing to 55 s.", "r²SCAN single point with band energies, 3 runs (18 atoms, 48 k-points, bands at 31 k-points): 13 to 16 s each on 4 vCPUs (AMD EPYC), summing to 42 s.", "Together these used 17 vCPU-minutes."]}}